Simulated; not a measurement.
{"formula": "LaYInGa", "space_group": "P4mm", "property": "electric field gradients and quadrupole couplings", "method": {"name": "r²SCAN", "program": "dft", "known_error": "In our tests on 74 crystals, 83 quadrupole couplings of various elements lay typically 10% from the measured ones, and within 25% four times in five, though small ones can be far off."}, "notes": ["The gradients are for atoms at rest. Vzz is the tensor's principal value of largest size. A coupling is the size of eQVzz/h, for the isotope's tabulated quadrupole moment Q (Stone, IAEA, INDC(NDS)-0833, 2021).", "Spin–orbit coupling is left out, which can move the gradients at and beside In. In our tests it moved some heavy elements' by next to nothing, and Bi's in Bi₂Se₃ by over half."], "caution": "Some of these results are doubtful; see the notes after them.", "values": {"sites": {"La": {"Vzz_1e21_V_per_m2": -4.1, "asymmetry": 0.0, "isotope": "139La", "quadrupole_coupling_size_MHz": 20.4, "highest_NQR_line_MHz": 4.38}, "Y": {"Vzz_1e21_V_per_m2": 2.22, "asymmetry": 0.0}, "In": {"Vzz_1e21_V_per_m2": -0.86, "asymmetry": 0.0, "isotope": "115In", "quadrupole_coupling_size_MHz": 16.1, "highest_NQR_line_MHz": 2.69}, "Ga": {"Vzz_1e21_V_per_m2": 0.11, "asymmetry": 0.0, "Vzz_axis": "along c", "isotope": "69Ga", "quadrupole_coupling_size_MHz": 0.449, "highest_NQR_line_MHz": 0.225}}}, "structure": {"cell": {"a": 3.739, "c": 7.628}, "sites": [["La", "1a", 0, 0, 0], ["Y", "1a", 0, 0, 0.4719], ["In", "1b", 0.5, 0.5, 0.715], ["Ga", "1b", 0.5, 0.5, 0.259]], "relaxed_in": "r²SCAN", "starting_structure": "a calculated one from the Alexandria database"}, "ground_state": {"method": "r²SCAN", "program": "dft", "energy_above_hull_meV_per_atom": 80, "magnetic_order": "none"}, "notes_on_the_results": {"notes": ["At Ga, a coarser mesh of k-points changes the gradient by 15%.", "By Löwdin's projections, Ga's p orbital along the axis of Vzz holds 0.75 electrons, and the two across it 0.75 each on average. These counts move charge from anions to cations, so they compare only between sites with like neighbours, and to about 0.03 electron. In our tests an imbalance of under 0.2 electron followed the gradient poorly.", "At La, Y and In, a coarser mesh of k-points may change the gradient by up to a quarter, or by 0.04 × 10²¹ V/m² where it is small."]}, "run_times": {"this_property": ["r²SCAN single point with electric field gradients (4 atoms, 9,000 k-points): 26 s on 16 vCPUs (AMD EPYC).", "r²SCAN single point with electric field gradients (4 atoms, 3,584 k-points): 41 s on 4 vCPUs (AMD EPYC).", "r²SCAN single point (4 atoms, 1,944 k-points): 34 s on 4 vCPUs (AMD EPYC).", "Together these used 12 vCPU-minutes."]}}